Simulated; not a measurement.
{"formula": "Cs2LiMnS4", "space_group": "Fddd", "property": "refractive index and optical absorption", "method": {"name": "r²SCAN+rVV10 by independent particles, moved to HSE06's gap, without excitons, local fields, phonons or spin–orbit coupling", "program": "dft", "known_error": "We have no test on magnets, and in our tests on 54 other crystals with direct gaps over 1.2 eV, it missed the refractive index measured below the gap by 3% on average."}, "notes": ["In a magnet one shift for all transitions is crude, and those within an ion's own shell, which colour many such crystals, are missing.", "The onsets share the error of HSE06's gap. In our tests on 44 magnetic insulators of 3d metals, HSE06 missed the measured gap, mostly an edge of absorption, by 0.7 eV on average, and was usually too wide.", "The remaining notes are on the crystal's structure and ground state.", "Without a U, the gap in r²SCAN+rVV10 of a compound with moments on an open d shell can be several times too narrow.", "r²SCAN+rVV10 can choose the wrong magnetic order, or give one to a crystal that really has none."], "caution": "Some of these results are doubtful; see the notes after them.", "structure": {"origin_choice": 2, "cell": {"a": 5.759, "b": 13.373, "c": 24.083}, "sites": [["Cs", "16g", 0.125, 0.125, 0.3007], ["Li", "8a", 0.125, 0.125, 0.125], ["Mn", "8b", 0.125, 0.125, 0.625], ["S", "32h", 0.0895, 0.2846, 0.825]], "relaxed_in": "r²SCAN+rVV10", "starting_structure": "a calculated one from the Alexandria database"}, "values": {"refractive_index_at_long_wavelengths": 2.25, "electronic_permittivity": 5.08, "refractive_index_at_589_nm": 2.67, "refractive_index_at_589_nm_by_polarisation": {"along a": 3.0, "along b": 2.69, "along c": 2.35}, "birefringence_at_long_wavelengths": 0.056, "birefringence_at_589_nm": 0.66, "abbe_number": null, "onset_of_direct_absorption_at_1_per_μm_eV": 1.93, "onset_above_band_gap_eV": 0.03, "onset_of_direct_absorption_at_10_per_μm_eV": 2.0, "direct_absorption_at_589_nm_per_μm": 12, "efficiency_of_an_ideal_solar_cell_0.5_μm_thick_by_direct_absorption_percent": 24.0}, "ground_state": {"method": "r²SCAN+rVV10", "program": "dft", "energy_above_hull_meV_per_atom": 92, "magnetic_order": "antiferromagnetic"}, "notes_on_the_results": {"notes": ["Every transition is moved up by 0.67 eV, which makes the least direct gap 1.91 eV, as in HSE06. The band gap in HSE06 is 1.89 eV, and without phonons nothing is absorbed between the two.", "The transition across r²SCAN+rVV10's least direct gap is weak: its Kane energy 2|p|²/m is 0.01 eV, as a mean over polarisations (0.00 along a, 0.00 along b and 0.04 along c). The first transition at that point whose mean Kane energy is 1 eV or more lies 2.93 eV higher. But absorption is strong just above that gap, so the transition across the least direct gap doesn't describe the edge.", "The polarisations' onsets lie close together: their spread, from where one reaches 1 per μm to where all do, is 0.06 eV.", "Up to 9 eV, the mean ε₂, smoothed by 0.1 eV, has 5 peaks, of which the lowest in energy and the most prominent are 3.4 at 2.2 eV, 4.1 at 3.3 eV, 6.7 at 5.3 eV and 3.3 at 6.2 eV.", "Light of 589 nm lies above the direct gap, so the index there is the real part of a complex one, which we haven't tested and which can change fast with the wavelength. The mean index doesn't rise from 656 nm to 486, where it is 2.79 and 2.37, so it has no Abbe number.", "Sunlight (AM1.5G) offers 17.2 mA/cm² above the band gap of 1.89 eV, of which a film 500 nm thick on a mirror, with no reflection at its front, absorbs 16.4. With only the radiative loss of a perfect absorber with that gap, a film's efficiency would be 24.0%.", "The order of its spins splits polarisations that the given structure makes alike, so the spread of the onsets is unsure, and the birefringence may owe something to that order."]}, "run_times": {"this_property": ["HSE06 single point with band energies (32 atoms, 6 k-points, bands at 9 k-points, spin-polarised): 2.4 min on 32 vCPUs (Intel Xeon).", "r²SCAN+rVV10 single point with independent-particle optics (32 atoms, 60 k-points, 303 bands, k·p interpolation between the k-points, spin-polarised): 12 min on 16 vCPUs (Intel Xeon).", "r²SCAN+rVV10 single point with independent-particle optics (32 atoms, 60 k-points, 1 k-point for the optics, 70 empty bands, spin-polarised): 3.9 min on 16 vCPUs (Intel Xeon).", "Together these used 5.4 vCPU-hours."]}}